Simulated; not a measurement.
{"formula": "BaMgWF7", "space_group": "P2_1/c", "property": "orbital make-up of the electronic states", "method": {"name": "r²SCAN+U (U = 3 eV on W), with Löwdin's projections of the states", "program": "our DFT code", "known_error": "In our tests on eleven compounds of Cr to Ni, VASP's U, which acts on other orbitals than our DFT code's, gave the d states 1 to 9 points more of the valence edge, in one made the lowest empty state another band's, and moved the d states' centre up by up to 0.4 eV and the anion's p down by up to 0.6 in the five where those were compared, while another choice of orbitals often changes a share by 10 to 60% of itself."}, "notes": ["Our DFT code projects the states on free atoms' orbitals, made orthogonal by Löwdin's method, and our own script averages over energy, so counts and shares are approximate.", "A shell's centre is the mean energy of the middle 80% of its filled states, over all its element's atoms, and its marks are the means around their 10% and 90% points. Its count includes its share of the bonds, so a formally empty shell has one too.", "What a shell has below the lowest energy that is counted, as in the 2s bands of N, O and F, is left out, so its count can be short.", "Energies are from the valence-band top, and states are counted down to −12 eV, or −17 for Ba 5p. A shell may have gaps between its marks, so its centre is a mean and needn't be a level. Weight in a distant band can pull a mark far out, and the centre too.", "The U lowers the filled states of the shell that it acts on and raises the empty ones, so these figures depend on its size.", "The shares of the highest filled and the lowest empty state are means over any states that are degenerate with them. Those within 0.3 eV can differ, since a flatter band nearby can outweigh that state.", "The empty d shell of Ba is projected on for the shares, and not for the counts.", "The d shell of Ba is wide enough to take in part of the neighbours' states, so its weight in the filled states can be too high.", "These states are calculated without spin–orbit coupling, which would split Ba 5p and W 5d.", "The remaining notes are on the crystal's structure and ground state.", "The gap in r²SCAN+U may be too narrow, but a U on Mo or W can also open a gap in a crystal that is really a metal.", "The magnetic orders were compared without spin–orbit coupling, which is strong on W, and can change which is lowest.", "r²SCAN+U can choose the wrong magnetic order, or give one to a crystal that really has none."], "caution": "Some of these results are doubtful; see the notes after them.", "values": {"filled_shells": {"Ba 5p": {"electrons_per_atom": 6.0, "centre_eV": -11.71, "lower_mark_eV": -11.8, "upper_mark_eV": -10.9}, "W 5d": {"electrons_per_atom": 3.8, "centre_eV": -2.4, "lower_mark_eV": -6.6, "upper_mark_eV": 0.0}, "F 2p": {"electrons_per_atom": 5.7, "centre_eV": -4.92, "lower_mark_eV": -6.5, "upper_mark_eV": -3.6}}, "shares_within_0.3_eV_of_the_valence_band_top_percent": {"W 5d": 73, "F 2p": 25, "the rest": 2}, "shares_within_0.3_eV_of_the_conduction_band_bottom_percent": {"F 2p": 3, "W 5d": 3, "Ba 5d": 1, "the rest": 93}, "shares_of_the_highest_filled_state_percent": {"W 5d": 72, "F 2p": 26, "the rest": 1}, "shares_of_the_lowest_empty_state_percent": {"F 2p": 2, "W 5d": 2, "the rest": 96}}, "structure": {"cell": {"a": 5.593, "b": 10.131, "c": 9.777, "beta": 92.45}, "sites": [["Ba", "4e", 0.2361, 0.1729, 0.0042], ["Mg", "4e", 0.1844, 0.6098, 0.8084], ["W", "4e", 0.3052, 0.6107, 0.1822], ["F", "4e", 0.0099, 0.7184, 0.2467], ["F", "4e", 0.1002, 0.5397, 0.6316], ["F", "4e", 0.1308, 0.0623, 0.6226], ["F", "4e", 0.2391, 0.6989, 0.9898], ["F", "4e", 0.3683, 0.0408, 0.3762], ["F", "4e", 0.3953, 0.5408, 0.3737], ["F", "4e", 0.4711, 0.7139, 0.7455]], "relaxed_in": "r²SCAN+U (U = 3 eV on W)", "starting_structure": "a calculated one from the Alexandria database"}, "ground_state": {"method": "r²SCAN+U", "program": "our DFT code", "energy_above_hull_meV_per_atom": 42, "magnetic_order": "antiferromagnetic", "kind_of_order_is_decided_in_this_method": false}, "notes_on_the_results": {"notes": ["The highest energy at which Ba 5p holds most of the states is −11.56 eV, and the next band begins 4.45 eV above that.", "The rest of the states lies in shells that aren't named, such as most elements' outer s, or in no orbital, as between the atoms. At the conduction-band bottom it is so large that the named shells are a poor description. Most metals' empty p shells aren't projected on, so their neighbours' counts and shares take in part of that weight.", "The remaining notes are on the crystal's structure and ground state.", "The lowest calculated mixture of competing phases rests on the fitted energy of W, with which that metal's compounds are usually off by 0.1 eV for each of its atoms, and seldom by over 0.3. Alloys and other metal-rich compounds of W are left out in r²SCAN+U, and one of them might lower the mixture.", "The magnetic order is undecided, since the lowest states are too close to rank with confidence.", "The gap depends on the order: in r²SCAN+U and on the same k-points, another state, with a net moment of 1.5 μB per formula unit, has a gap that is 0.16 eV narrower.", "The ground state's band edges weren't searched for again with spin–orbit coupling, so its gap with that may be too wide."]}, "run_times": {"this_property": ["Our DFT code, r²SCAN+U single point with density of states, 2 runs (40 atoms, 45 k-points, 360-point k-mesh for the density of states, spin-polarised): 9.8 to 12 min each on 16 vCPUs (Intel Xeon).", "Of these, the runs added for the analysis of the shells (methods run: r²SCAN+U) used 2.6 vCPU-hours.", "Of these, the runs added for the analysis of the band edges (methods run: r²SCAN+U) used 3.3 vCPU-hours.", "A calculation may also rest on runs that weren't added for it."]}}